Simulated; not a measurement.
{"series": "Capture at the (+2/+1) level of a vacancy on a group-IV site, in several hosts", "what_changes": "the host", "about": "These values are gathered from the members' own records, and the series may have further members that aren't given here. A pair of members is compared in the methods that have both. The methods disagree on it if two put it in opposite orders, each by more than any stated margin, and it's otherwise too close to tell if one is within that margin. Signs are counted likewise. A percentage is null where the mean size is within the margin. Agreement between methods doesn't show that they're right.", "quantities": [{"quantity": "the level above the valence band, in eV", "methods_and_checks": ["DFT, in supercells of 120 to 224 sites, with the screened hybrid HSE06, r²SCAN with 1/ε∞ of exact exchange (DD-r²SCAN), the middle-range hybrid HISS and plain r²SCAN. Each has its own band edges and its own curves, along the line between the two charges' minima. A small v is a vacancy. HSE06's levels passed their lab check, missing 55 measured ones, mostly in Si, Ge and GaN, by 0.13 eV on average (10% of the gap), while HISS's and r²SCAN's failed it. HSE06's differences within a host missed by 0.14 eV, nearly their own mean size, its only three in oxides were about 0.4 eV too shallow, and no gate oxide or silicon nitride was checked."], "members": [{"member": "v_Si in silicon", "note": "It's outside the gap in r²SCAN.", "HSE06": 0.08, "DD-r²SCAN": 0.03, "HISS": 0.17, "r²SCAN": -0.12}, {"member": "v_C in 3C-SiC", "HSE06": 1.76, "DD-r²SCAN": 1.85, "HISS": 2.12, "r²SCAN": 1.31}, {"member": "v_C in 4H-SiC", "note": "It lies on the quasi-cubic site of C. Its own record has further notes.", "HSE06": 1.67, "DD-r²SCAN": 1.76, "HISS": 2.03, "r²SCAN": 1.22}, {"member": "v_C in diamond", "note": "It's outside the gap in r²SCAN.", "HSE06": 0.27, "DD-r²SCAN": 0.23, "HISS": 0.3, "r²SCAN": -0.12}], "agreement": {"margin": 0.03, "all methods": {"on_each_member's_sign": {"agree": 2, "disagree": 2}, "on_each_pair's_order": {"agree": 5, "disagree": 0, "too_close_to_tell": 1}}, "DD-r²SCAN against HSE06": {"on_each_member's_sign": {"agree": 3, "disagree": 0, "too_close_to_tell": 1}, "on_each_pair's_order": {"agree": 6, "disagree": 0}, "mean_difference": 0.0225, "mean_absolute_difference_as_percent_of_the_mean_size": 7.1, "mean_absolute_difference_in_changes_between_members_as_percent_of_their_mean_size": 8.5}, "HISS against HSE06": {"on_each_member's_sign": {"agree": 4, "disagree": 0}, "on_each_pair's_order": {"agree": 6, "disagree": 0}, "mean_difference": 0.21, "mean_absolute_difference_as_percent_of_the_mean_size": 22.2, "mean_absolute_difference_in_changes_between_members_as_percent_of_their_mean_size": 19.6}, "r²SCAN against HSE06": {"on_each_member's_sign": {"agree": 2, "disagree": 2}, "on_each_pair's_order": {"agree": 5, "disagree": 0, "too_close_to_tell": 1}, "mean_difference": -0.372, "mean_absolute_difference_as_percent_of_the_mean_size": 39.4, "mean_absolute_difference_in_changes_between_members_as_percent_of_their_mean_size": 12.6}}}, {"quantity": "the mean of the two charges' relaxation energies, in eV", "methods_and_checks": ["DFT, in supercells of 120 to 224 sites, with the screened hybrid HSE06, r²SCAN with 1/ε∞ of exact exchange (DD-r²SCAN), the middle-range hybrid HISS and plain r²SCAN. Each has its own band edges and its own curves, along the line between the two charges' minima. A small v is a vacancy. These missed their lab check: 20 in HSE06, mostly in GaN, were too large by 0.17 eV on average (53% of their mean), as an offset and not a factor, though changes within a host were good to 28%."], "members": [{"member": "v_Si in silicon", "HSE06": 0.12, "DD-r²SCAN": 0.09, "HISS": 0.1, "r²SCAN": 0.07}, {"member": "v_C in 3C-SiC", "note": "HSE06's and r²SCAN's rest on an extended curve.", "HSE06": 0.57, "DD-r²SCAN": 0.58, "HISS": 0.61, "r²SCAN": 0.5}, {"member": "v_C in 4H-SiC", "note": "It lies on the quasi-cubic site of C. Its own record has further notes.", "HSE06": 0.59, "DD-r²SCAN": 0.59, "HISS": 0.64, "r²SCAN": 0.54}, {"member": "v_C in diamond", "HSE06": 0.12, "DD-r²SCAN": 0.12, "HISS": 0.13, "r²SCAN": 0.11}], "agreement": {"margin": 0.03, "all methods": {"on_each_member's_sign": {"agree": 4, "disagree": 0}, "on_each_pair's_order": {"agree": 4, "disagree": 0, "too_close_to_tell": 2}}, "DD-r²SCAN against HSE06": {"on_each_member's_sign": {"agree": 4, "disagree": 0}, "on_each_pair's_order": {"agree": 4, "disagree": 0, "too_close_to_tell": 2}, "mean_difference": -0.005, "mean_absolute_difference_as_percent_of_the_mean_size": 2.9, "mean_absolute_difference_in_changes_between_members_as_percent_of_their_mean_size": 6.5}, "HISS against HSE06": {"on_each_member's_sign": {"agree": 4, "disagree": 0}, "on_each_pair's_order": {"agree": 4, "disagree": 0, "too_close_to_tell": 2}, "mean_difference": 0.02, "mean_absolute_difference_as_percent_of_the_mean_size": 8.6, "mean_absolute_difference_in_changes_between_members_as_percent_of_their_mean_size": 12.9}, "r²SCAN against HSE06": {"on_each_member's_sign": {"agree": 4, "disagree": 0}, "on_each_pair's_order": {"agree": 4, "disagree": 0, "too_close_to_tell": 2}, "mean_difference": -0.045, "mean_absolute_difference_as_percent_of_the_mean_size": 12.9, "mean_absolute_difference_in_changes_between_members_as_percent_of_their_mean_size": 9.7}}}, {"quantity": "the classical barrier to capturing an electron, in eV, where the level is in the gap and the curves give one under 2.5", "methods_and_checks": ["DFT, in supercells of 120 to 224 sites, with the screened hybrid HSE06, r²SCAN with 1/ε∞ of exact exchange (DD-r²SCAN), the middle-range hybrid HISS and plain r²SCAN. Each has its own band edges and its own curves, along the line between the two charges' minima. A small v is a vacancy. These missed their lab check: half of 16 in HSE06 were 0.12 to 2.3 eV where the measured activation energy is under 0.09, so a high one doesn't show that the real capture is slow."], "members": [{"member": "v_Si in silicon", "note": "HSE06's rests on an extended curve."}, {"member": "v_C in 3C-SiC", "note": "HSE06's, DD-r²SCAN's, HISS's and r²SCAN's rest on an extended curve.", "HSE06": 0.0, "DD-r²SCAN": 0.03, "HISS": 0.0, "r²SCAN": 0.0}, {"member": "v_C in 4H-SiC", "note": "It lies on the quasi-cubic site of C. Its own record has further notes. HSE06's, DD-r²SCAN's, HISS's and r²SCAN's rest on an extended curve."}, {"member": "v_C in diamond", "note": "HSE06's is over 2.5."}]}, {"quantity": "the classical barrier to capturing a hole, in eV, where the level is in the gap and the curves give one under 2.5", "methods_and_checks": ["DFT, in supercells of 120 to 224 sites, with the screened hybrid HSE06, r²SCAN with 1/ε∞ of exact exchange (DD-r²SCAN), the middle-range hybrid HISS and plain r²SCAN. Each has its own band edges and its own curves, along the line between the two charges' minima. A small v is a vacancy. These missed their lab check: half of 16 in HSE06 were 0.12 to 2.3 eV where the measured activation energy is under 0.09, so a high one doesn't show that the real capture is slow."], "members": [{"member": "v_Si in silicon", "HSE06": 0.0, "DD-r²SCAN": 0.01, "HISS": 0.01}, {"member": "v_C in 3C-SiC"}, {"member": "v_C in 4H-SiC", "note": "It lies on the quasi-cubic site of C. Its own record has further notes."}, {"member": "v_C in diamond", "HSE06": 0.04, "DD-r²SCAN": 0.02, "HISS": 0.05}]}]}